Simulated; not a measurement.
{"formula": "Ca2PdCu2", "space_group": "Immm", "property": "relaxed structure and formation energy", "method": {"name": "r²SCAN", "program": "dft", "known_error": "On alloys and other crystals with few anions or none in our tests, it missed measured formation enthalpies by 0.05 eV per atom and volumes by 1.5% on average. Its competing phases and elements may have used any of our builds. Put on one zero, their energies agreed within 0.13 meV per atom in nine of ten, but about one magnetic run in fifty ended in another state."}, "notes": ["A learned potential took the relaxation's first steps, and DFT finished it. No distortion of lower symmetry was looked for, except any that an order of spins or orbitals brings, so the crystal may be unstable against one.", "The hull is built from a list of measured and predicted phases of these elements, in the same method. Most of those were relaxed by a learned potential and then loosely by DFT, which in a few left the potential's cell as it was.", "In our tests the cohesive energies of 22 transition metals missed by 0.4 eV per atom on average, and a compound carries its elements' errors in proportion.", "The states at the Fermi level are averaged over about 0.1 eV.", "The formation energy is relative to fcc Ca, fcc Pd (ferromagnetic in r²SCAN, unlike the real metal; the moments lower that metal by about 10 meV per Pd atom) and fcc Cu.", "Our list of phases has no other structure of this formula, so none was compared."], "structure": {"cell": {"a": 4.531, "b": 5.016, "c": 8.817}, "sites": [["Ca", "4i", 0, 0, 0.3076], ["Pd", "2b", 0, 0.5, 0.5], ["Cu", "4g", 0, 0.2536, 0]], "relaxed_in": "r²SCAN", "before_relaxation": {"source": "a calculated one from the Alexandria database", "space_group": "Immm", "cell": {"a": 4.56, "b": 5.124, "c": 8.819}, "sites": [["Ca", "4i", 0, 0, 0.3062], ["Pd", "2b", 0, 0.5, 0.5], ["Cu", "4g", 0, 0.2562, 0]]}}, "values": {"formation_energy_eV_per_atom": -0.334, "energy_above_hull_meV_per_atom": 34, "cohesive_energy_eV_per_atom": 3.55, "band_gap_eV": 0.0, "states_at_fermi_level_per_eV_per_atom": 0.43, "unenhanced_sommerfeld_coefficient_mJ_per_K2_per_mol_of_atoms": 1.01, "density_g_per_cm3": 5.2, "volume_Å3_per_atom": 20.04, "magnetic_order": "none", "dimensions_of_bonding": 3, "is_polar": false, "nearest_neighbours_Å": {"Cu–Cu": 2.47, "Pd–Cu": 2.6, "Ca–Cu": 3.0}, "neighbours": {"Ca": "6 Cu (2 at 3.00 and 4 at 3.09 Å), 4 Pd (2 at 3.03 and 2 at 3.53 Å) and 5 Ca (1 at 3.39 and 4 at 3.53 Å)", "Pd": "4 Cu at 2.60 Å and 8 Ca (4 at 3.03 and 4 at 3.53 Å) [distorted icosahedron]", "Cu": "2 Cu at 2.47 and 2.54 Å, 2 Pd at 2.60 Å and 6 Ca (2 at 3.00 and 4 at 3.09 Å)"}, "lowest_mixture_of_other_formulas": [{"formula": "CaCu5", "space_group": "P6/mmm", "share_of_atoms": 0.48, "formation_energy_eV_per_atom": -0.115, "structure_is_from": "the Materials Project"}, {"formula": "Ca3Pd2", "space_group": "R-3", "share_of_atoms": 0.44, "formation_energy_eV_per_atom": -0.621, "structure_is_from": "the Materials Project"}, {"formula": "Ca7Pd3", "space_group": "Pnma", "share_of_atoms": 0.08, "formation_energy_eV_per_atom": -0.503, "structure_is_by_analogy": true}], "energy_above_that_mixture_meV_per_atom": 34}, "notes_on_the_results": {"notes": ["The relaxed crystal is itself among the listed phases, one from Alexandria.", "No lower state came from starting with parallel spins."]}, "run_times": {"relaxation_and_ground_state": ["The learned potential PET-MAD, first guess at the structure, which DFT may not use (5 atoms): 14 s on 4 vCPUs (Intel Xeon).", "r²SCAN single point, 5 runs (5 atoms): from 7 s (320 k-points, light settings) to 14 s (864 k-points) on 4 vCPUs (AMD EPYC), summing to 54 s.", "r²SCAN relaxation (5 atoms, 432 k-points, 5 steps): 16 s on 4 vCPUs (AMD EPYC).", "r²SCAN relaxation (5 atoms, 864 k-points, 4 steps): 8 s on 16 vCPUs (AMD EPYC).", "r²SCAN single point with band energies (5 atoms, 576 k-points, bands at 348 k-points): 22 s on 4 vCPUs (AMD EPYC).", "Together these used 9.2 vCPU-minutes."]}}